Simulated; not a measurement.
{"material": "amorphous La₇₃Y₁₈Ba₉ oxide", "nominal_atomic_percent": {"Ba": 3.67, "La": 29.74, "O": 59.27, "Y": 7.33}, "how_its_cells_were_made": "The learned potential PET-MAD-S 1.6 cooled 6 melts of about 98 atoms (starting temperature 3600 to 4200 K) at 83 to 720 K/ps, with its pressure corrected to DFT's, to 45% of their starting temperature, and then to 300 K in a few ps. VASP, in r²SCAN+rVV10 without spin, then relaxed each glass's atoms and volume at 0 K. Springs kept the hot anions from pairing. So fast a quench leaves more disorder than a real glass has, and the composition may really crystallise or unmix.", "cells": 6, "density": {"method": "The volume that VASP's r²SCAN+rVV10 gave after the learned potential's quench.", "known_error": "It was 4% from the measured density (root mean square) in 45 oxide glasses and dense films.", "g_per_cm3": 5.91}, "thermal_conductivity": {"method": "Calculated by the harmonic theory of Allen and Feldman, in r²SCAN+rVV10 without spin, by our plane-wave PAW DFT code. That relaxed each cell's atoms again at its volume, to 0.003 eV/Å, and found its force constants by perturbation theory, at 500 eV and Γ. They were interpolated to 4×4×4 wavevectors, with the long-ranged forces of the Born charges. A mode's diffusivity sums its couplings to the others by the heat flux, and we gave that sum's delta function a Gaussian's standard deviation of 0.79 to 0.81 meV, which is four spacings of the lower half of the modes. The modes have Bose–Einstein statistics, and the structure is frozen at every temperature. Anharmonicity, the long free paths of sound waves, any electrons' heat and a film's interfaces are left out.", "known_error": "It usually reads low, and it failed its check on films. For about 55 bulk oxide glasses at room temperature, it gave a median 0.8 of the measured value, and 0.65 to 1.1 for eight in ten. About a quarter of those were measured as diffusivities, which we multiplied by our own heat capacities. For 19 oxide and nitride films the median was 0.8 too, but that range was 0.5 to 1.6, and it predicted the changes between one laboratory's films no better than assuming none. In–Zn and In–Ga–Zn oxides read 0.45 to 0.75, and no oxide of Hf or Zr could be checked. Other temperatures are nearly unchecked, and the cold values can be much lower still, as Si₃N₄'s was at 100 K.", "numerical_tests": "In tests on three to fourteen oxide cells each, other k-points, a higher cutoff or HSE06 moved the value at 300 K by under 2%. Twice the atoms moved Al₂O₃'s by 2%, and SiO₂'s by −1 ± 8%. VASP's force constants, with our own sum, agreed within 3% in two cells.", "cautions": ["Some of these results are doubtful; see the notes after them."], "at_300_k_w_per_m_k": 0.699, "its_standard_error_over_the_cells": 0.007, "by_cell_at_300_k_w_per_m_k": {"1": 0.678, "2": 0.689, "3": 0.687, "4": 0.714, "5": 0.72, "6": 0.703}, "thermal_diffusivity_at_300_k_mm2_per_s": 0.343, "by_temperature_w_per_m_k": {"100 K": 0.427, "150 K": 0.549, "200 K": 0.623, "250 K": 0.669, "300 K": 0.699, "400 K": 0.732, "500 K": 0.75, "600 K": 0.76}, "notes_on_the_results": {"cautions": ["In cell 3, the Bragg reflections are near or over our limit for a glass, so there may be some crystalline order.", "In cell 3, some interpolated modes away from Γ are imaginary, and are left out."]}}, "minimum_thermal_conductivity": {"method": "Cahill and Pohl's formula, for comparison, with the speeds of sound from Voigt's averages of VASP's r²SCAN+rVV10 elastic constants. For those a learned potential proposed how the ions follow a strain.", "known_error": "For about 75 oxides and nitrides, the value at 300 K was a median 1.0 times the measured one, and 0.7 to 1.6 for eight in ten. Such cells' Young's moduli average about a fifth under the measured ones, so the speeds are probably a tenth low.", "longitudinal_and_transverse_speeds_km_per_s": [4.22, 2.15], "at_300_k_w_per_m_k": 0.66, "at_high_temperature_w_per_m_k": 0.7}, "thermodynamics": {"method": "Our harmonic sums over the same r²SCAN+rVV10 modes of our DFT code, at constant volume.", "known_error": "They weren't checked against measurements. They leave out anharmonicity, expansion, the glass transition and the configurational entropy.", "heat_capacity_j_per_g_k": {"100 K": 0.181, "150 K": 0.252, "200 K": 0.297, "250 K": 0.326, "300 K": 0.345, "400 K": 0.366, "500 K": 0.378, "600 K": 0.384}, "vibrational_entropy_at_300_k_j_per_k_and_mole_of_atoms": 27.1, "zero_point_energy_mev_per_atom": 47.3}, "vibrations": {"method": "Our sums over the same harmonic r²SCAN+rVV10 modes and Allen–Feldman diffusivities of our DFT code, with the cells pooled. A participation ratio is 1 where all atoms share a mode's energy equally.", "known_error": "They weren't checked against measurements. In four cells of various glasses, VASP's wavenumbers agreed within about 5 cm⁻¹ (root mean square). So small a cell describes the lowest band poorly, and overstates a localised mode's participation ratio.", "columns": ["per cent of the modes", "their mean diffusivity in mm²/s", "per cent of the conductivity at 300 K", "their mean participation ratio at Γ", "per cent of the infrared intensity at Γ, by the Born charges of every cell"], "by_wavenumber_per_cm": {"0 to 50": [3.9, 0.685, 9.0, 0.22, 0.4], "50 to 100": [12.7, 0.487, 20.8, 0.27, 1.7], "100 to 150": [13.3, 0.41, 17.9, 0.33, 4.4], "150 to 200": [11.6, 0.314, 11.6, 0.39, 11.6], "200 to 250": [11.2, 0.26, 9.0, 0.4, 20.8], "250 to 300": [11.4, 0.289, 9.7, 0.37, 26.2], "300 to 350": [10.6, 0.283, 8.3, 0.34, 18.7], "350 to 400": [8.3, 0.25, 5.4, 0.31, 8.3], "400 to 450": [4.3, 0.185, 2.0, 0.24, 3.5], "450 to 500": [3.9, 0.235, 2.0, 0.3, 1.4], "500 to 550": [5.1, 0.288, 3.0, 0.29, 1.8], "550 to 600": [3.3, 0.216, 1.4, 0.18, 1.0], "600 to 650": [0.4, 0.038, 0.0, 0.08, 0.2]}}, "dielectric_response": {"method": "Perturbation theory in r²SCAN+rVV10 by our DFT code, on a shifted 2×2×2 mesh, with the ions' part from the harmonic modes at Γ. One soft mode can dominate that part in a cell, so these are medians over every cell.", "known_error": "These weren't themselves checked against measurements. In 356 oxide cells both constants were a median 2% above those of a method in VASP, whose static constant erred by about 25% against measured oxides. That one was 1.6 to 1.8 times too high for five of nine films with much La or Zr, and only 0.4 to 0.6 of the four highest measured constants, those of Nb₂O₅, SrTa₂O₆, LaLuO₃ and a bismuth borate.", "electronic_dielectric_constant": 4.15, "static_dielectric_constant": 26.1, "mean_born_charges_e": {"Ba": 2.72, "La": 4.0, "O": -2.62, "Y": 3.66}}, "notes_on_the_results": {"remarks": ["1 of the 6 melts showed Bragg peaks at first, and ended amorphous only when cooled again, faster."]}, "run_times": ["r²SCAN+rVV10 relaxation, perturbation theory with a field and Allen–Feldman sums in our DFT code, 6 runs (96 to 101 atoms): 602 to 791 s each on 16 vCPUs (AMD EPYC)."]}